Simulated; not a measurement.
{"formula": "ZrFe2CP", "space_group": "Cmcm", "property": "plasma frequency and Fermi velocity", "method": {"name": "r²SCAN", "program": "The DFT code and BoltzTraP2 26.3.1", "known_error": "In our tests on 28 metals, its plasma frequencies missed the measured ones by 13% in the median and were mostly too high, most of all in the magnets Fe and FeSn, at 1.7 and 2.6 times the measured."}, "notes": ["BoltzTraP2 interpolated the bands from 1015 irreducible k-points. The sums over the Fermi surface are at 300 K, without spin–orbit coupling. The plasma frequency is Drude's, unscreened. All electrons are taken to have one mean free path λ, which isn't calculated. Correlations that make electrons heavier are left out.", "These are the figures of the magnetic order that is given, and can change much with that order.", "The remaining notes are on the crystal's structure and ground state.", "r²SCAN puts the magnetic metals Cr, Fe and Co too low in energy beside many of their compounds, so one that has been made can seem unstable, most of all where that element is among its competing phases.", "r²SCAN can give a metal moments that are too large, or that the real one lacks, and can choose the wrong order."], "values": {"plasma_frequency_eV": 1.89, "rms_fermi_velocity_1e5_m_per_s": 1.83, "resistivity_times_mean_free_path_1e-16_ohm_m2": 28.0, "lowest_plasma_frequency_eV": 1.85, "highest_plasma_frequency_eV": 1.95, "resistivity_times_mean_free_path_along_best_axis_1e-16_ohm_m2": 25.9, "resistivity_times_mean_free_path_along_worst_axis_1e-16_ohm_m2": 30.3}, "structure": {"cell": {"a": 3.389, "b": 10.732, "c": 6.657}, "sites": [["Zr", "4c", 0, 0.4671, 0.25], ["Fe", "8f", 0, 0.1676, 0.0522], ["C", "4a", 0, 0, 0], ["P", "4c", 0, 0.7375, 0.25]], "relaxed_in": "r²SCAN", "starting_structure": "a calculated one, made by putting other elements into a structure from the Materials Project or the Crystallography Open Database and relaxing it with the learned potential PET-OMat"}, "ground_state": {"method": "r²SCAN", "program": "dft", "energy_above_hull_meV_per_atom": 53, "magnetic_order": "antiferromagnetic"}, "notes_on_the_results": {"notes": ["The plasma frequency is 1.95 eV along a, 1.87 along c and 1.85 along b, with a root mean square of 1.89. On their own k-mesh, these sums have 0.49 states per eV and atom at the Fermi level.", "The resistivity times λ is 25.9 × 10⁻¹⁶ Ω m² along a, 28.2 along c and 30.3 along b, with a harmonic mean of 28.0."]}, "run_times": {"this_property": ["r²SCAN single point with band energies, 9 runs (20 atoms, 384 k-points, spin-polarised): from 45 s (bands at 66 k-points) to 1.7 min (bands at 390 k-points) on 16 vCPUs (AMD EPYC), summing to 11 min.", "BoltzTraP2, band interpolation and Boltzmann transport, 4 runs (20 atoms, 20 bands): from 6 s (66 irreducible k-points) to 14 s (1,015 irreducible k-points) on 4 vCPUs (AMD EPYC), summing to 34 s.", "Together these used 3.0 vCPU-hours."]}}